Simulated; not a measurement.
{"step": "Ru(CH3C(CH2)CH3)F4* → RuF4* + CH3C(CH2)CH3*", "face": "RuAl(110)", "about": "Part of a network of reactions for the thermal atomic layer deposition of RuAl on itself. The slab was cut from the crystal at rev-vdW-DF2's lattice (a = 2.993 Å), and is 6.3 Å thick, with its lowest 50% of atoms held and Al and Ru outermost. In rev-vdW-DF2 its surface energy is 42% above that of the lowest face that was tried, (100), at chemical potentials midway between those of the film's equilibria with its two neighbouring solids. In rev-vdW-DF2's tests of this slab with Cl, CO and an adatom, a finer k-mesh than the energies' moved an energy of adsorption by up to 0.007 eV (0.4%), a wider cell (where the site was the same) by 0.01 eV (0.6%), and more held layers by 0.05 eV (2.7%), where the percentages are of those energies' mean size. The clean slab has no moment in rev-vdW-DF2, but r²SCAN+rVV10 has a magnetic state that is 1 meV an atom lower, which isn't used.", "method": "Plane-wave PAW DFT in our DFT code. rev-vdW-DF2 made the structures and vibrations, from starts that learned potentials proposed, and r²SCAN+rVV10, optB88-vdW and RPBE are single points on those structures. optB88-vdW is close kin to rev-vdW-DF2, so their agreement shows little, and RPBE has no dispersion, so it binds large fragments too weakly. A star marks what is adsorbed. Each fragment is alone in its cell on a clean face, where a film that grows is crowded and rough. Energies are electronic, with no zero-point energy unless they say so. The slab is Al32Ru32, with its lowest 32 atoms held, in a cell of 1.01 nm² by 25 Å, with a dipole correction. Its k-mesh is 2×2 shifted for structures and 3×3 for energies, which are extrapolated from a Gaussian smearing of 0.2 eV. Each energy had a search for lower electronic states. rev-vdW-DF2's also tested for a magnet, and the other methods have spin only where it found one. Wavenumbers are with the slab held still, so by the reduced mass the stretch of a bond to one of its atoms is too low, by up to about half where that atom is much the lighter. Reactants and products are each at their lowest found, and apart, from runs that aren't among those timed here. Atoms count as bonded within 1.22 times the sum of their covalent radii plus 0.1 Å, and hollows of different stacking aren't told apart.", "search": "The learned potential PET-MAD began 64 scans, and refined the lowest. Another learned potential climbed from 32 copies of the lowest tops. DFT tried 5 of the lowest paths, and a lower one may exist. Moves between sites and conformers are taken to be faster than the step. One calculator jumped between all these structures, which is the likely cause of any warning on its trajectory's energy.", "known_errors": ["Against 15 barriers of small molecules on Ru, Rh, Ir and NiAl, derived from measurements (three are those of functionals that match molecular beams, one of them RPBE), the mean absolute error was 0.41 eV (46% of the mean size) in rev-vdW-DF2, 0.50 (55%) in r²SCAN+rVV10, 0.35 (39%) in optB88-vdW and 0.16 (18%) in RPBE. On average rev-vdW-DF2 put the 7 from the gas 0.56 eV (77%) too low, the 5 splittings on the surface 0.29 eV (31%) too low and the 3 recombinations 0.28 eV (22%) too high. In rev-vdW-DF2, 29 differences between them of over 0.2 eV (0.87 on average) were 58% off, and 86% had the right sign. So rev-vdW-DF2 missed our pass mark (0.2 eV and 25%, with differences under 50% off and 85% right in sign). RPBE met it. Trends between faces are barely tested. No measured case had a halogen, a precursor or a large ligand, or was on Mo or a silicide.", "In all 26 whole reactions that were checked against tabulated enthalpies (of metal halides, carbonyls and RuO₄), all four methods put the way from the gaseous precursor to the film too far uphill, by a mean 1.6 to 1.9 eV a molecule (47% to 57% of the mean size). Their spread doesn't show this error, and how it's shared among the steps is unknown.", "A random 162 steps were searched again on PET-MAD alone, about three times as hard and from another seed. In rev-vdW-DF2 its top was over 0.1 eV lower (about 14% of a typical barrier) in 24, and that much higher in 11. Only 10 of the lower ones were converged saddles that lead to the products, and those were at most 0.5 eV lower.", "As a test of the program alone, VASP made r²SCAN+rVV10 single points on the same structures for 1099 steps of smaller fragments without spin. Its barriers differed from our DFT code's by a mean 0.004 eV (0.6% of their mean size), and by at most 0.03."], "outcome": "On the lowest proposed path DFT couldn't converge this step's saddle, so the barrier is only an estimate, which may be too high or too low. The top is no stationary point: DFT relaxed it with its reacting coordinates held where PET-MAD's path was highest, and with springs on any other bond within the adsorbate that was about to part. Its distances from the slab were held too, as a first relaxation slid away from that point or was otherwise unsound. ", "in_rev-vdW-DF2": {"apart": {"Ru(CH3C(CH2)CH3)F4*": "Ru to 2 Al and 2 Ru; F to 1 Ru (×2); F to 1 Al (×2)", "RuF4*": "Ru to 4 Al and 1 Ru; F to 1 Al (×4)", "CH3C(CH2)CH3*": "C to 1 Al and 2 Ru; C to 1 Ru"}, "at_the_top": {"bonds_to_the_slab_Å": {"Ru1–Ru(s)": [2.29], "Ru1–Al(s)": [3.12, 3.12], "F14–Al(s)": [1.84], "F15–Al(s)": [1.82], "F16–Al(s)": [1.85], "F17–Al(s)": [1.85]}, "own_bonds_Å": {"C2–C5": 1.35, "C5–C6": 1.5, "C5–C10": 1.49, "Ru1–F14": 2.1, "Ru1–F15": 2.11, "Ru1–F16": 2.09, "Ru1–F17": 2.09}, "bader_charge_e": -2.21, "bader_charges_e": {"Ru1": 0.99, "C2": -0.09, "C5": 0.02, "C6": 0.03, "C10": 0.01, "F14": -0.81, "F15": -0.82, "F16": -0.81, "F17": -0.81}, "work_function_eV": {"clean": 4.91, "with_it": 4.78}, "d_band_centre_of_the_bonded_atoms_when_clean_eV": -0.83, "largest_move_of_a_slab_atom_Å": 0.35, "structure_Å": "Ru1 0.00 0.00 1.96; C2 1.54 -0.45 4.67; H3 1.13 0.48 5.08; H4 0.92 -1.34 4.73; C5 2.80 -0.50 4.20; C6 3.71 0.69 4.19; H7 3.18 1.62 4.44; H8 4.53 0.55 4.92; H9 4.19 0.81 3.20; C10 3.39 -1.77 3.69; H11 4.36 -1.98 4.16; H12 2.72 -2.63 3.84; H13 3.59 -1.69 2.60; F14 0.46 -2.05 2.01; F15 2.06 0.45 1.82; F16 -0.48 2.03 2.06; F17 -2.06 -0.37 2.07; Al(s) -0.89 2.50 0.32; Al(s) -2.66 -0.09 0.35; Ru(s) -0.06 -0.02 -0.33; Al(s) 0.87 -2.54 0.28; Al(s) 2.69 -0.07 0.20"}}, "notes_on_the_results": {"doubts": ["RuF4* has a moment, but r²SCAN+rVV10 would make the whole slab a magnet. So that method ran without spin, and its energy includes rev-vdW-DF2's change with spin, of -0.00 eV."]}, "run_times": ["a search for a fragment's poses with the learned potential PET-MAD (81 atoms): 1,294 s on 16 vCPUs (Intel Xeon).", "a search for a step's saddles with the learned potential PET-MAD (81 atoms): 2,502 s on 16 vCPUs (AMD EPYC).", "rev-vdW-DF2 search for a saddle and its ends in our DFT code, with the learned potential PET-MAD choosing the steps, 2 runs (81 atoms): 463 to 2,508 s each on 16 vCPUs (AMD EPYC).", "rev-vdW-DF2 relaxation of a slab in our DFT code (64 atoms): 22 s on 16 vCPUs (AMD EPYC).", "rev-vdW-DF2 single point on a slab in our DFT code, with a search for lower electronic states, 3 runs (64 to 81 atoms): 15 to 769 s each on 16 vCPUs (AMD EPYC, Intel Xeon).", "r²SCAN+rVV10 single point on a slab in our DFT code, with a search for lower electronic states, 2 runs (64 to 81 atoms): 202 to 221 s each on 16 vCPUs (Intel Xeon).", "optB88-vdW single point on a slab in our DFT code, with a search for lower electronic states, 2 runs (64 to 81 atoms): 29 to 94 s each on 16 vCPUs (AMD EPYC, Intel Xeon).", "RPBE single point on a slab in our DFT code, with a search for lower electronic states, 2 runs (64 to 81 atoms): 24 to 34 s each on 16 vCPUs (AMD EPYC).", "searches for saddles and their ends with a learned potential, and not DFT (81 atoms): 27 s on one shared H100.", "rev-vdW-DF2 relaxation of a held top in our DFT code, with the learned potential PET-MAD choosing the steps (81 atoms): 186 s on 16 vCPUs (Intel Xeon).", "rev-vdW-DF2 force constants of an adsorbate by finite differences in our DFT code, 3 runs (81 atoms): 952 to 1,789 s each on 16 vCPUs (AMD EPYC, Intel Xeon)."]}